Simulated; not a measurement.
{"formula": "Mn4ZnGeN2", "space_group": "P-6m2", "property": "Bader charges", "method": {"name": "r²SCAN, with Bader's analysis of the density", "program": "our DFT code", "known_error": "In our tests on over 100 crystals, our DFT code's and VASP's mean charges of an element differed by 0.01 e in the median, and by about 0.3 e at most, in perchlorates, where our DFT code's match a calculation with all the electrons."}, "notes": ["Sites are numbered by element in the order of the structure's list, and are given only where an element's atoms differ by 0.05 e or more.", "A Bader charge is not an oxidation state: in a salt it's usually smaller, and in an alloy it also counts how the atoms share the space.", "Our own script averages the atoms' charges, and gives any maximum of the density on a bond between two like atoms of a non-metal or metalloid to those atoms.", "Electrons between the atoms, as in an electride, count as an atom's unless the density has a maximum there.", "The remaining notes are on the crystal's structure and ground state.", "r²SCAN can give a metal moments that are too large, or that the real one lacks, and can choose the wrong order.", "r²SCAN's large moments on Mn made several metals' volumes over 5% too large in our tests."], "caution": "The crystal's structure or ground state is in some doubt; see the notes after the results.", "structure": {"cell": {"a": 2.958, "c": 12.914}, "sites": [["Mn", "2g", 0, 0, 0.3421], ["Mn", "2h", "1/3", "2/3", 0.1643], ["Zn", "1a", 0, 0, 0], ["Ge", "1d", "1/3", "2/3", 0.5], ["N", "2i", "2/3", "1/3", 0.2528]], "relaxed_in": "r²SCAN", "starting_structure": "a calculated one from the Open Quantum Materials Database"}, "values": {"mean_charges_e": {"Mn": 1.01, "Zn": -0.3, "Ge": -0.56, "N": -1.59}, "charges_of_unlike_sites_e": {"Mn1": 1.07, "Mn2": 0.95}, "mean_basin_volumes_Å3": {"Mn": 10.4, "Zn": 16.9, "Ge": 18.2, "N": 10.5}}, "ground_state": {"method": "r²SCAN", "program": "our DFT code", "energy_above_hull_meV_per_atom": 58, "magnetic_order": "antiferromagnetic"}, "notes_on_the_results": {"notes": ["The remaining notes are on the crystal's structure and ground state.", "In its magnetic order, a distortion strains the crystal by up to 1.5% and shifts atoms by up to 0.08 Å, which is averaged out in the structure that is given."]}, "run_times": {"this_property": ["Our DFT code, r²SCAN single point with Bader charges (16 atoms, 648 k-points, spin-polarised): 59 s on 16 vCPUs (AMD EPYC)."]}}